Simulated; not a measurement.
{"material": "amorphous SiO₂/largely crystalline HfO₂ with an oxide layer of 50% Dy and 50% Gd, at 3.6×10¹⁴ cations/cm²", "family": "thinner and thicker dipole layers between amorphous silica and largely crystalline hafnia", "design": {"dopant": "Dy", "codopant": "Gd", "share": 50, "cations": 4}, "added_cations_1e14_per_cm2": {"Dy": 1.81, "Gd": 1.81}, "method": "Learned potentials made this structure. NEP89 quenched the two films, and PET-MAD relaxed them, and then, with every mass set to 25 u, melted the middle of the stack at 5000 K, held it at 3200 K for 4.5 ps, cooled it to 1400 K in 9 ps and then to 100 K, and relaxed it. r²SCAN in VASP at 420 eV (PAW, Γ point, dipole correction) then relaxed it for up to 12 steps, towards 0.12 eV/Å. Atoms tagged 0 stayed where the potentials put them, and those tagged 2 moved as one body. A threshold shift is the vacuum step of a blank, which is the same stack with a layer of HfO₂, less this stack's. The learned potential is poor for open 4f shells, so it melted Y in place of Dy, and only the DFT relaxation tells the two apart. There Dy is trivalent, with its 4f electrons held in the core, so their levels are left out of the gap. The learned potential is poor for open 4f shells, so it melted Y in place of Gd, and only the DFT relaxation tells the two apart. There Gd is trivalent, with its 4f electrons held in the core, so their levels are left out of the gap. Our DFT code has no PAW file of Eu, Gd or Yb with 4f in the core, so VASP calculated these cells. The undoped ones are our DFT code's. The blank's layer has as many cations as this one. What HSE06 adds to the blank is taken from a blank with eight. No cell was tested for whether bonds still join the silica to the hafnia.", "check_against_measurements": "At this dose the method failed its check. With La, Al and Y, mean shifts from the blank were 0.165 V off, where predicting no shift gives 0.166, though the three came out in the measured order. From the stack with no layer, which wasn't the check's zero, they were 0.05 V off. The measured values were interpolated or scaled from other doses, and the other elements and quantities are unchecked at this one. Measured with Dy alone, in other stacks: about −0.25 V from a 1 nm cap, of which an unknown share reached the interface (Van Elshocht et al., Journal of Vacuum Science and Technology B 27, 209, 2009). Measured with Gd alone, in other stacks: about −0.35 V from a cap of unknown dose, though +0.11 V without the gate's silicon overlayer (Caraveo-Frescas et al., Applied Physics Letters, 2012).", "limits": "There is no silicon channel, gate metal or fixed charge, and the layer was put at the interface by hand. The potentials have no explicit long-range electrostatics. PET-MAD's energies favour large dipoles more than r²SCAN's do, so it probably exaggerates differences between layers. The slab's free faces can set its gap. The melt's height is fixed by an assumed volume for each oxide, which the added thickness mostly repeats.", "note": "This is one small glass. Its step scatters from glass to glass by 0.6 to 1.2 V, depending on the layer, so only the mean of many is a prediction. A state's shares are of its weight inside VASP's PAW spheres, and another division would give other shares.", "caution": "Some of these results are doubtful; see the notes after them.", "zero_of_the_shifts": "The blank only adds HfO₂ to HfO₂, which should shift nothing, yet its vacuum step lies 0.21 ± 0.05 V from that of the stack with no layer, for an unknown cause. So the zero of these shifts is unsure by about that much, and those from the blank were mostly more negative than the measured ones.", "threshold_shift_of_all_cells_V": {"mean": -0.305, "standard_error": 0.072, "cells": 127, "mean_from_the_stack_with_no_layer": -0.09}, "r2SCAN": {"vacuum_step_hafnia_less_silica_eV": -0.706, "slab_gap_eV": 4.251, "highest_filled_state_shares": {"O": 0.87, "Si": 0.0, "Hf": 0.08, "Gd": 0.0, "Dy": 0.04}, "lowest_empty_state_shares": {"O": 0.14, "Si": 0.0, "Hf": 0.86, "Gd": 0.0, "Dy": 0.0}, "threshold_shift_V": -0.67, "largest_force_left_eV_per_angstrom": 0.084, "dopants": {"Dy": {"effective_coordination_number": 4.93, "oxygen_bond_angstrom": 2.267, "share_of_its_oxygens_on_Si": 0.27, "share_of_its_oxygens_on_Hf": 0.82}, "Gd": {"effective_coordination_number": 5.2, "oxygen_bond_angstrom": 2.259, "share_of_its_oxygens_on_Si": 0.58, "share_of_its_oxygens_on_Hf": 0.75}}, "Si_O_Si_bridges": 42, "oxygens_on_one_Si": 11, "O_O_bonds": 0}, "structure_from_the_learned_potentials": {"cell_angstrom": [10.5, 10.5, 28.0], "elements": "O O O O Si O O Si O O O Si O O Si O O Si O O O O O O O O O O Si O Si O Si O O Si O Si O O O O Si O Si O O Si O O Si Si Si O O Si O O O O O Si Si O Si Si O Si Si Si O O O O O O O O O O Hf Hf Hf Hf Hf O Hf O O Hf Hf O O O O O O O O Hf O O O Hf Hf O Hf O O Hf Hf O Hf O O Hf O O O O O O Hf O O Hf Hf Hf O O Hf Hf Hf O Hf O O O O O O O O O Gd O Dy O O Dy Gd O O O", "tags": "0100001010110000100011001011011001110111011010101010100011111110001101102121212122212111221212222211221212211112222121111221121121112222111112211111111111", "positions_angstrom": [[1.927, 1.31, 7.766], [8.448, 9.478, 12.23], [3.949, 4.829, 5.995], [0.362, 1.265, 5.646], [1.901, 1.433, 6.134], [4.692, 8.739, 5.511], [7.596, 7.071, 12.698], [2.369, 4.428, 6.125], [3.634, 1.782, 10.547], [0.579, 6.617, 7.569], [2.446, 6.284, 14.074], [2.026, 2.879, 14.047], [9.398, 4.539, 7.346], [5.057, 4.369, 8.196], [8.849, 8.543, 6.191], [2.846, 0.21, 5.619], [0.458, 9.461, 12.187], [0.757, 1.27, 8.883], [10.086, 7.746, 5.47], [2.122, 8.178, 5.99], [9.491, 2.265, 15.231], [9.147, 7.204, 10.469], [7.41, 8.107, 5.558], [7.438, 3.297, 8.572], [6.234, 1.932, 11.041], [5.612, 6.641, 6.805], [4.685, 8.218, 9.948], [2.796, 9.458, 11.175], [5.364, 5.053, 6.765], [2.785, 4.408, 10.809], [6.181, 3.35, 11.839], [6.166, 9.104, 7.629], [8.04, 3.655, 7.094], [4.862, 3.504, 12.695], [0.078, 5.226, 9.69], [8.095, 7.436, 9.057], [9.86, 1.13, 8.078], [0.075, 1.065, 15.235], [2.085, 2.577, 12.469], [1.105, 2.414, 9.988], [2.357, 2.89, 5.572], [7.263, 8.387, 10.119], [8.022, 8.084, 11.573], [6.804, 4.389, 6.284], [2.457, 2.848, 10.896], [1.598, 4.3, 7.581], [3.191, 3.47, 14.973], [5.981, 8.136, 6.322], [9.687, 1.35, 12.422], [1.528, 5.65, 5.37], [5.017, 0.938, 10.699], [9.491, 1.085, 6.491], [6.457, 4.534, 9.121], [8.904, 10.156, 6.039], [3.611, 9.394, 7.817], [0.962, 7.053, 6.052], [4.33, 7.677, 12.561], [1.136, 7.614, 10.491], [7.341, 5.992, 8.837], [0.813, 10.29, 9.668], [6.027, 4.552, 10.652], [9.732, 10.322, 12.78], [4.249, 8.825, 11.442], [8.875, 8.168, 7.765], [4.966, 9.235, 8.708], [0.256, 5.11, 8.084], [5.08, 10.19, 11.779], [0.123, 6.397, 10.826], [3.306, 9.262, 6.218], [1.271, 9.237, 10.811], [5.27, 0.217, 9.282], [8.444, 2.309, 6.271], [2.575, 6.598, 22.567], [3.11, 8.917, 15.297], [2.571, 1.349, 22.57], [0.027, 5.815, 12.313], [6.073, 9.038, 22.626], [3.877, 6.205, 16.468], [4.32, 1.388, 20.616], [5.575, 5.885, 14.164], [9.573, 5.227, 21.096], [4.323, 2.642, 22.2], [0.824, 7.89, 22.198], [8.622, 3.668, 16.516], [7.822, 7.891, 22.198], [0.5, 0.397, 16.684], [0.633, 6.54, 18.375], [9.626, 0.19, 18.999], [7.822, 1.391, 20.615], [0.823, 2.64, 22.199], [0.717, 1.508, 18.512], [2.574, 9.039, 22.63], [9.91, 10.258, 14.458], [0.824, 4.112, 20.81], [0.819, 1.39, 20.614], [2.573, 3.79, 22.628], [9.572, 6.595, 22.568], [7.82, 6.64, 20.613], [7.778, 10.159, 17.004], [0.435, 5.98, 14.518], [6.071, 6.597, 22.568], [9.573, 3.786, 22.621], [9.318, 7.656, 18.161], [2.575, 10.477, 21.101], [2.791, 4.406, 16.707], [6.073, 1.348, 22.57], [6.073, 5.227, 21.097], [8.909, 4.85, 14.645], [9.58, 5.285, 18.966], [7.814, 6.38, 18.51], [4.165, 7.345, 14.79], [7.822, 9.364, 20.81], [6.073, 10.477, 21.1], [9.574, 9.035, 22.621], [6.074, 3.789, 22.625], [5.89, 9.347, 17.218], [4.321, 6.638, 20.611], [9.521, 7.375, 15.013], [6.341, 7.74, 18.336], [0.867, 5.511, 16.558], [6.116, 5.323, 19.07], [4.323, 4.112, 20.811], [4.322, 7.889, 22.198], [4.424, 0.261, 16.884], [2.437, 0.316, 18.852], [7.823, 2.642, 22.199], [7.398, 6.422, 14.666], [7.913, 1.152, 18.398], [4.323, 9.362, 20.811], [2.524, 5.717, 18.847], [2.72, 9.534, 17.12], [4.51, 6.371, 18.419], [9.574, 10.477, 21.098], [0.827, 9.363, 20.811], [2.573, 5.226, 21.098], [7.822, 4.113, 20.809], [6.117, 8.071, 15.552], [9.575, 2.627, 17.995], [7.15, 2.573, 17.161], [6.107, 0.322, 18.931], [2.043, 2.772, 17.726], [9.573, 1.345, 22.571], [0.822, 6.638, 20.613], [4.024, 8.378, 17.997], [9.666, 8.975, 16.544], [1.168, 8.258, 17.442], [3.913, 5.342, 12.413], [4.339, 4.002, 17.799], [0.833, 3.985, 14.185], [4.264, 1.883, 18.354], [9.529, 3.403, 12.958], [7.649, 5.524, 16.672], [1.5, 1.465, 14.638], [7.552, 3.674, 12.54]]}, "structure_after_r2SCAN": {"cell_angstrom": [10.5, 10.5, 28.0], "elements": "O O O O Si O O Si O O O Si O O Si O O Si O O O O O O O O O O Si O Si O Si O O Si O Si O O O O Si O Si O O Si O O Si Si Si O O Si O O O O O Si Si O Si Si O Si Si Si O O O O O O O O O O Hf Hf Hf Hf Hf O Hf O O Hf Hf O O O O O O O O Hf O O O Hf Hf O Hf O O Hf Hf O Hf O O Hf O O O O O O Hf O O Hf Hf Hf O O Hf Hf Hf O Hf O O O O O O O O O Gd O Dy O O Dy Gd O O O", "tags": "0100001010110000100011001011011001110111011010101010100011111110001101102121212122212111221212222211221212211112222121111221121121112222111112211111111111", "positions_angstrom": [[1.927, 1.31, 7.766], [8.265, 9.595, 12.064], [3.949, 4.829, 5.995], [0.362, 1.265, 5.646], [1.901, 1.433, 6.134], [4.692, 8.739, 5.511], [7.514, 7.123, 12.552], [2.369, 4.428, 6.125], [3.576, 1.762, 10.522], [0.579, 6.617, 7.569], [2.36, 6.247, 13.899], [1.959, 2.974, 13.913], [9.398, 4.539, 7.346], [5.057, 4.369, 8.196], [8.849, 8.543, 6.191], [2.846, 0.21, 5.619], [0.26, 9.375, 12.037], [0.757, 1.27, 8.883], [10.086, 7.746, 5.47], [2.122, 8.178, 5.99], [9.417, 2.331, 14.997], [9.112, 7.285, 10.402], [7.41, 8.107, 5.558], [7.438, 3.297, 8.572], [6.195, 1.936, 11.011], [5.612, 6.641, 6.805], [4.61, 8.228, 9.927], [2.711, 9.461, 11.221], [5.364, 5.053, 6.765], [2.897, 4.464, 10.48], [6.14, 3.336, 11.843], [6.166, 9.104, 7.629], [8.04, 3.655, 7.094], [4.765, 3.493, 12.597], [0.01, 5.235, 9.673], [8.061, 7.432, 9.006], [9.86, 1.13, 8.078], [-0.008, 1.132, 14.96], [2.046, 2.968, 12.307], [1.085, 2.467, 9.924], [2.357, 2.89, 5.572], [7.172, 8.388, 9.999], [7.918, 8.163, 11.457], [6.804, 4.389, 6.284], [2.479, 2.946, 10.724], [1.598, 4.3, 7.581], [3.142, 3.447, 14.864], [5.981, 8.136, 6.322], [9.69, 1.384, 12.108], [1.528, 5.65, 5.37], [4.977, 0.947, 10.682], [9.491, 1.085, 6.491], [6.461, 4.529, 9.12], [8.904, 10.156, 6.039], [3.611, 9.394, 7.817], [0.962, 7.053, 6.052], [4.257, 7.643, 12.462], [1.13, 7.609, 10.387], [7.342, 5.979, 8.802], [0.822, 10.294, 9.626], [6.104, 4.552, 10.664], [9.603, 10.382, 12.561], [4.177, 8.839, 11.41], [8.875, 8.168, 7.765], [4.966, 9.235, 8.708], [0.256, 5.11, 8.084], [5.015, 10.194, 11.758], [0.066, 6.452, 10.751], [3.306, 9.262, 6.218], [1.221, 9.219, 10.757], [5.257, 0.221, 9.272], [8.444, 2.309, 6.271], [2.434, 6.664, 22.242], [2.978, 8.923, 15.02], [2.43, 1.415, 22.245], [-0.032, 5.848, 12.219], [5.932, 9.104, 22.301], [3.777, 6.245, 16.253], [4.179, 1.454, 20.291], [5.497, 5.878, 13.986], [9.432, 5.293, 20.771], [4.182, 2.708, 21.875], [0.683, 7.956, 21.872], [8.561, 3.75, 16.272], [7.681, 7.957, 21.872], [0.467, 0.466, 16.392], [0.497, 6.629, 18.121], [9.483, 0.239, 18.666], [7.681, 1.457, 20.29], [0.682, 2.706, 21.873], [0.593, 1.553, 18.221], [2.432, 9.105, 22.304], [9.766, 10.349, 14.22], [0.683, 4.178, 20.484], [0.678, 1.456, 20.289], [2.432, 3.856, 22.302], [9.43, 6.661, 22.243], [7.679, 6.707, 20.288], [7.615, 10.273, 16.694], [0.319, 6.038, 14.388], [5.93, 6.664, 22.243], [9.432, 3.852, 22.296], [9.203, 7.729, 17.954], [2.434, 10.543, 20.776], [2.682, 4.475, 16.527], [5.932, 1.415, 22.245], [5.932, 5.293, 20.772], [8.892, 4.948, 14.442], [9.425, 5.338, 18.645], [7.677, 6.467, 18.222], [4.078, 7.365, 14.593], [7.681, 9.43, 20.485], [5.932, 10.544, 20.775], [9.432, 9.101, 22.296], [5.932, 3.855, 22.299], [5.756, 9.445, 16.918], [4.18, 6.705, 20.286], [9.43, 7.452, 14.824], [6.227, 7.834, 18.016], [0.754, 5.591, 16.37], [5.979, 5.427, 18.757], [4.182, 4.178, 20.485], [4.181, 7.955, 21.873], [4.276, 0.316, 16.555], [2.31, 0.364, 18.554], [7.682, 2.708, 21.873], [7.284, 6.447, 14.481], [7.778, 1.239, 18.086], [4.182, 9.428, 20.486], [2.402, 5.776, 18.564], [2.588, 9.601, 16.813], [4.388, 6.511, 18.158], [9.433, 10.543, 20.773], [0.686, 9.429, 20.486], [2.432, 5.293, 20.772], [7.681, 4.18, 20.484], [5.994, 8.125, 15.289], [9.468, 2.672, 17.73], [7.07, 2.665, 16.855], [5.969, 0.393, 18.613], [1.89, 2.827, 17.461], [9.432, 1.411, 22.245], [0.681, 6.704, 20.288], [3.91, 8.476, 17.702], [9.526, 9.082, 16.337], [1.063, 8.33, 17.206], [3.788, 5.311, 12.294], [4.215, 4.01, 17.565], [0.745, 4.028, 14.162], [4.11, 1.915, 18.051], [9.542, 3.471, 12.717], [7.535, 5.577, 16.412], [1.389, 1.493, 14.265], [7.475, 3.582, 12.636]]}, "notes_on_the_results": {"known_limit": "Where our DFT code holds a lanthanide's 4f shell in the core, it uses pslibrary's PAW files with an added f projector. That projector was set by agreement with VASP, so a repeat in VASP isn't wholly independent. "}, "run_times": ["melt and quench of 2 cells with the learned potential PET-MAD, 64 runs (154 atoms): 1,922 to 4,210 s each on 4 vCPUs (AMD EPYC, Intel Xeon).", "r²SCAN relaxation in VASP, 128 runs (154 atoms): 624 to 10,352 s each on 16 vCPUs (AMD EPYC, Intel Xeon).", "HSE06 single point in VASP, 4 runs (154 atoms): 999 to 1,909 s each on 16 vCPUs (AMD EPYC, Intel Xeon)."]}